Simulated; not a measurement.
{"formula": "CuF2", "space_group": "P2_1/c", "property": "relaxed structure and ground state", "method": {"name": "RPBE", "program": "dft", "in_general": "The crystal is relaxed with density functional theory in a plane-wave PAW code, using RPBE, a GGA functional, with spin. DFT starts from a learned potential's guess (PET-MAD or PET-OMat) where that lies near the starting structure, and from the starting structure too where the guess goes far. A few collinear magnetic orders are tried wherever a moment survives, and the relaxation keeps the starting symmetry unless such an order lowers it. All this is at 0 K, for perfectly ordered crystals, without zero-point energy, spin–orbit coupling, a Hubbard U or long-range dispersion forces."}, "values": {"volume_Å3_per_atom": 14.18, "density_g_per_cm3": 3.96, "formation_energy_eV_per_atom": -1.458, "band_gap_eV": 0.98, "least_direct_gap_eV": 1.06, "magnetic_order": "antiferromagnetic", "net_spin_moment_μB_per_formula_unit": 0.0, "largest_atomic_spin_moment_μB": 0.63}, "structure": {"cell": {"a": 3.792, "b": 4.669, "c": 5.402, "beta": 117.2}, "sites": [["Cu", "2a", 0, 0, 0], ["F", "4e", 0.2083, 0.207, 0.7853]], "relaxed_in": "RPBE", "starting_structure": "a measured one from the Crystallography Open Database", "before_relaxation": {"space_group": "P2_1/c", "cell": {"a": 3.309, "b": 4.569, "c": 5.362, "beta": 121.11}, "sites": [["Cu", "2a", 0, 0, 0], ["F", "4e", 0.2558, 0.2032, 0.7951]]}}, "measured": ["Measured at an unlisted temperature: a = 3.309 Å, b = 4.569 Å, c = 5.362 Å and β = 121.11° (Fischer et al., Journal of Physics and Chemistry of Solids 35, 1683, 1974; COD 1533167). The relaxed volume is 22.6% larger. In the measured cell, the relaxed fractional coordinates put every atom within 0.14 Å of its measured place."], "notes_on_the_results": {"notes": ["Relaxed CuF₂: space group P2_1/c, 6 atoms in the primitive cell, 14.18 Å³ per atom, 3.96 g/cm³", "Neighbours: Cu has 4 F (2 at 1.93 and 2 at 1.94 Å) [CuF₄ square]. F has 2 Cu at 1.93 and 1.94 Å (134° apart). The shortest Cu–Cu distance is 3.57 Å.", "The strongest bonds, judged by their lengths, form layers, and the shortest contact between those is Cu–F at 2.85 Å.", "Formation energy: −1.458 eV per atom, from fcc Cu (space group Fm-3m) and F₂ molecules.", "Magnetism: antiferromagnetic, with no net moment. Spins are opposed in all of the Cu–Cu pairs at 3.57 Å and in all at 3.79 Å. The spins form alternating (1 0 −2) layers, 2.6 Å apart. The moments within atomic spheres, whose radii are about 0.4 of each atom's shortest bond and so grow with it, are Cu ±0.63 μB.", "This is the lowest state found from 16 collinear starts. On the structure relaxed from parallel spins, rougher runs with fewer k-points give the states these energies in meV per Cu, by the share of Cu–Cu pairs that are opposed: this order (all at 3.53 Å, all at 3.78 Å and none at 4.56 Å), −45; all at 3.53 Å, none at 3.78 Å and none at 4.56 Å, −42; half at 3.53 Å, none at 3.78 Å and none at 4.56 Å, −26; half at 3.53 Å, none at 3.78 Å and all at 4.56 Å, −26; parallel, 0. With each relaxed and with the full k-points, this state lies 52 meV per Cu below parallel spins. The list leaves out further states, from −25 up.", "Band gap (RPBE): 0.98 eV, indirect. The least direct gap is 1.06 eV. That is in the zone of the magnetic cell, which is twice as large as the crystal's primitive cell and folds its bands."]}, "run_times": {"this_calculation": ["RPBE single point, 24 runs: from 4 s (6 atoms, 126 k-points, spin-polarised) to 10 s (6 atoms, 480 k-points, spin-polarised) on 4 vCPUs (AMD EPYC), summing to 2.5 min.", "RPBE relaxation, 4 runs (spin-polarised): from 5 s (6 atoms, 440 k-points, 2 steps) to 20 s (6 atoms, 528 k-points, 11 steps) on 16 vCPUs, summing to 44 s.", "RPBE relaxation (6 atoms, 224 k-points, spin-polarised, 2 steps): 15 s on 4 vCPUs (AMD EPYC).", "RPBE single point with band energies, 2 runs (12 atoms, 240 k-points, spin-polarised): 8 s (bands at 38 k-points) and 15 s (bands at 191 k-points) on 16 vCPUs (Intel Xeon).", "Together these used 29 vCPU-minutes."]}}